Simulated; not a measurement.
{"formula": "VNiRuGa", "space_group": "I-4m2", "property": "optical response and colour of a metal", "method": {"name": "r²SCAN", "program": "dft", "known_error": "In our tests on 21 metals, its reflectance near 633 nm missed the measured one by 4 percentage points in the median, but by 19 to 28 in copper, TiN and AuAl₂, and in an earlier test by 38 in VN."}, "notes": ["The spectrum is that of independent particles, without local fields or spin–orbit coupling. The free electrons' damping isn't calculated, but taken as 0.1 eV. The transitions between bands are smeared by 0.1 eV, and their lifetimes, which would smooth peaks and dips, are left out.", "A reflectance is a flat surface's at normal incidence, and the colour is that of its mirror reflection in daylight. They and ε are means over polarisations. The film is free-standing and has that mean ε, and the sunlight is AM1.5G. The sphere is far smaller than the wavelength, and a value for a range is a mean over photon energy.", "The lowest plasmon is taken as the first energy at which ε₁ rises through zero with an ε₂ under 2, or under 5 if that zero is sharp. The strongest peak of energy loss can lie far higher. Over 8 eV ε₁ often grazes zero, so the plasmon can be many eV wide, and another zero could have counted. Its energy hasn't been tested against measurement."], "values": {"unscreened_plasma_energy_of_free_electrons_eV": 1.55, "least_unscreened_plasma_energy_over_polarisations_eV": 1.14, "polarisation_of_plasmon_and_onset": "along c", "lowest_plasmon_eV": 18.08, "interband_onset_eV": null, "reflectance_percent": {"450 nm": 60, "550 nm": 62, "633 nm": 60, "650 nm": 59}, "permittivity_at_633_nm": {"ε1": 15, "ε2": 37}, "interband_ε2": {"0.5 eV": 57, "0.75 eV": 43, "1 eV": 46, "1.25 eV": 37, "1.5 eV": 33, "2 eV": 38, "3 eV": 26, "5 eV": 9.3}, "colour_CIELAB": {"L*": 83, "a*": -2, "b*": 1, "C*": 2}, "sunlight_absorbed_by_an_opaque_piece_percent": 40, "daylight_through_a_10_nm_film_percent": 10, "width_of_hyperbolic_range_eV": 0.0, "absorption_of_a_small_sphere_in_water_um2_per_um3": {"400 to 700 nm": 8.2, "700 to 1350 nm": 2.8}, "mean_interband_ε2_from_800_to_2500_nm": 42}, "structure": {"cell": {"a": 3.832, "c": 6.902}, "sites": [["V", "2a", 0, 0, 0], ["Ni", "2c", 0, 0.5, 0.25], ["Ru", "2d", 0, 0.5, 0.75], ["Ga", "2b", 0, 0, 0.5]], "relaxed_in": "r²SCAN", "starting_structure": "a calculated one from the Alexandria database"}, "ground_state": {"method": "r²SCAN", "program": "dft", "energy_above_hull_meV_per_atom": 59, "magnetic_order": "none"}, "notes_on_the_results": {"notes": ["The free electrons' plasma energy is 1.55 eV (1.1 across c and 2.2 along c). The plasmon is given for light polarised along c, where the crystal conducts best. That polarisation's ε₁ first rises through zero at 0.17 eV, but with an ε₂ of 113 that is too damped to count as a plasmon. The lowest zero that is sharp, or has little loss, is the plasmon at 18.08 eV.", "Up to 8 eV, the mean ε₂ of the transitions between bands has local peaks of 59 at 0.4 eV and 40 at 2.1 eV. For light polarised along c, the ε₂ of the transitions between bands is already over 1 at 0.3 eV, the lowest energy that is looked at, so no onset is given. A clear window, in which it stays under 1 just above the plasmon, is looked for only where the plasmon lies under 5 eV.", "At 633 nm, depending on the polarisation, it reflects 60% across c and 58% along c, a contrast of 2 points.", "The absorption of a small sphere of it in water has no strong, clear peak between 0.5 and 5 eV, but rises to 57 μm² per μm³ by 5 eV. The sphere's plasmon needs ε₁ near −3.5 and a small ε₂.", "From 2.31 eV to 2.48 eV, ε₁ is negative for one polarisation and positive for another. But to count as hyperbolic it has to be larger in size than ε₂ in both, and no such range is 0.05 eV wide. Within that stretch it comes nearest at 2.42 eV, where ε is −1.5 + 31i across c and 1.8 + 39i along c."]}, "run_times": {"this_property": ["r²SCAN single point with independent-particle optics (4 atoms, 1,152 k-points, 288-point k-mesh for the optics, 63 bands, k·p interpolation between the k-points): 53 s on 4 vCPUs (AMD EPYC)."]}}